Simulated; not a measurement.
{"formula": "MnN", "space_group": "Pmmn", "property": "magnetic ordering temperature, exchange couplings and magnons", "method": {"name": "r²SCAN linear response, with a classical Monte Carlo", "program": "The DFT code and UppASD 6.0.2"}, "notes": ["These values belong to the calculated collinear order, which may well not be the real one, and another order would have others.", "The spins are turned slightly, with all the electrons free to relax, and the energy is mapped on E = −Σ J e·e over pairs of unit vectors, so a positive J favours parallel spins.", "The model leaves out anisotropy, which can hold a collinear order against a small gain.", "The Curie–Weiss temperature is much rougher than an ordering temperature, and can have the wrong sign where couplings compete.", "A coupling's neighbours are the number of such pairs that an atom of its first site has, on average.", "An element's sites are numbered as they come in the structure.", "The remaining notes are on the crystal's structure and ground state.", "r²SCAN can give a metal moments that are too large, or that the real one lacks, and can choose the wrong order.", "r²SCAN's large moments on Mn made several metals' volumes over 5% too large in our tests."], "caution": "Some of these results are doubtful; see the notes after them.", "values": {"neel_temperature_K": null, "mean_field_temperature_K": null, "curie_weiss_temperature_K": -404, "model_keeps_the_order": false, "magnon_bandwidth_meV": null, "mean_spins_with_what_they_induce_μB": {"Mn1": 3.85, "Mn2": 2.83}, "chief_couplings": [{"pair": "Mn2–Mn2", "distance_Å": 2.63, "neighbours": 2, "spins": "opposed", "J_meV": -40.3}, {"pair": "Mn2–Mn2", "distance_Å": 2.93, "neighbours": 1, "spins": "parallel", "J_meV": 14.9}, {"pair": "Mn2–Mn2", "distance_Å": 3.48, "neighbours": 2, "spins": "parallel", "J_meV": 41.9}, {"pair": "Mn2–Mn2", "distance_Å": 4.55, "neighbours": 2, "spins": "parallel", "J_meV": -18.7}, {"pair": "Mn2–Mn2", "distance_Å": 5.19, "neighbours": 4, "spins": "opposed", "J_meV": -10.1}, {"pair": "Mn1–Mn2", "distance_Å": 3.0, "neighbours": 4, "spins": "opposed", "J_meV": -33.8}, {"pair": "Mn1–Mn2", "distance_Å": 3.14, "neighbours": 4, "spins": "opposed", "J_meV": 2.4}, {"pair": "Mn1–Mn1", "distance_Å": 3.48, "neighbours": 2, "spins": "parallel", "J_meV": 37.0}, {"pair": "Mn1–Mn1", "distance_Å": 4.12, "neighbours": 2, "spins": "parallel", "J_meV": -22.0}]}, "structure": {"origin_choice": 2, "cell": {"a": 3.477, "b": 9.763, "c": 4.124}, "sites": [["Mn", "2a", 0.25, 0.25, 0.0559], ["Mn", "4e", 0.25, 0.6, 0.4684], ["N", "2b", 0.25, 0.75, 0.1924], ["N", "4e", 0.25, 0.0878, 0.3491]], "relaxed_in": "r²SCAN", "starting_structure": "a calculated one from the Alexandria database"}, "ground_state": {"method": "r²SCAN", "program": "dft", "energy_above_hull_meV_per_atom": 174, "magnetic_order": "antiferromagnetic"}, "notes_on_the_results": {"notes": ["In this calculation it is a metal.", "All of one atom's couplings add up to: Mn1 +143, Mn2 +245 meV. In such a sum each counts as positive where it favours this order. The model fades them out between 12 and 24 Å, and each sum is of the faded ones, though the chief couplings are given whole. In the model, parallel spins lie 157 meV per spin above this order, with the structure held.", "Cooled in UppASD, the model ends in another collinear order, 23 meV per spin below this order. That gain is 17.8% of the cooled state's energy. In that state the Mn1–Mn1 pairs at 4.12 Å that are parallel in this order have a mean cosine of −1.00, and the Mn1–Mn2 pairs at 5.83 Å that are opposed in this order have a mean cosine of +1.00.", "In a classical Monte Carlo (UppASD) the cooled state orders at 655 K, against 999 K in mean field. Since that state isn't the collinear order that was calculated, neither of its temperatures is given as a value. Couplings from small turns may not hold so far from the calculated order, so they suggest only that turning some spins would lower it. In one direction its order has next to no stiffness, since its layers or chains are hardly coupled or since couplings cancel, and a lone layer or chain of such spins never quite orders. So the Monte Carlo's figure is only an estimate: the temperature at which the order spreads across the finite sample that was simulated, or across one of its layers. Whether and where the real crystal orders would depend on its anisotropy and on quantum fluctuations, which are left out.", "The response is on a k-mesh of 720 points, with a smearing of 0.1 eV.", "A metal's distant couplings converge slowly. In our test on 142 metals of up to 16 atoms, by the force theorem, a k-mesh 1.5 times as fine, with the couplings faded out by 36 Å, changed the mean-field temperature by a median 1%. It changed those stiffnesses and magnon speeds that we would give as values by a median 3%, and one in ten by over 14%, and it reversed the order's stability against small turns in 9 of the metals.", "The remaining notes are on the crystal's structure and ground state.", "The crystal lies 174 meV per atom above another structure of this formula, one from the Materials Project in space group Fm-3m."]}, "run_times": {"this_property": ["r²SCAN single point (12 atoms, 100 k-points, spin-polarised, light settings): 15 s on 4 vCPUs (AMD EPYC).", "r²SCAN single point with exchange couplings (12 atoms, 720 k-points, spin-polarised): 18 min on 16 vCPUs (Intel Xeon).", "UppASD, classical Heisenberg Monte Carlo temperature scan with the model's ground state (6 spins and 7,448 couplings per cell, supercells of some thousands of spins): 24 min on 4 vCPUs (AMD EPYC).", "Together these used 6.4 vCPU-hours."]}}